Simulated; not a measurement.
{"film": "amorphous TiO₂", "guest": "Ca", "method": "Plane-wave PAW DFT in our DFT code, at Γ, in fixed periodic cells with one added atom of the guest. Many starts were proposed by a learned potential, and r²SCAN found every structure here, with a cutoff of 330 eV, coarse grids and a held total spin. Energies are single points at those structures, with a free spin and the program's search for lower electronic states, in r²SCAN, r²SCAN+rVV10 and PBEsol at 570 eV, and in HSE06 and DD-PBE0 at 510 eV. (The cutoffs are smooth, and the program's warnings quote their upper ends, 10% higher.) Another method may prefer another site, spin or path than r²SCAN's. DD-PBE0 is PBE0 with 1/ε∞ of exact exchange, here 0.18. A full shell with a wide gap was tested for a magnetic state only in r²SCAN. There is no spin–orbit coupling, and no thermal or zero-point term. A cell's highest filled and lowest empty Kohn–Sham levels are given where they lie at the guest, shifted for its images, which can put them outside the gap.", "cells": "The film is modelled by 6 periodic cells, with no surface, which were chosen from 8 for a low energy and a wide gap. First the learned potential PET-MAD-S 1.6 quenched them from the melt at a median rate of about 50 K/ps, with springs to keep hot anions from pairing. r²SCAN, in an earlier build of our DFT code, then aged each by keeping whichever of over 100 local disturbances lowered it, and r²SCAN+rVV10 relaxed it to zero stress. This record uses 3 of them.", "check_against_measurements": "We found no measured energy of solution or charge level to check these against. Ten ions' bonds in silica, two silicate glasses and As₂Se₃ were a mean of 3.7% from those in X-ray absorption, and mostly too long, which missed our mark of 3%. The measured ions have compensating charges nearby, which these lack, and six are in a glass of another composition.", "known_errors": "Cells scatter by a median 0.14 eV, and in 10 trials another seed's first search moved the stablest energy by a mean of 0.15 eV (each about 6% of a typical one), and at worst by 0.65 eV. In cells four times as large, 9 energies at charge +1 moved by a mean of 0.02 eV (about 1%), 16 at +2 by 0.10 eV (2%), and 10 at higher charges by 0.25 eV (5%), and at worst by 0.53 eV. About a tenth of charged sites have a potential that is centred away from the guest, and can be further off. VASP's r²SCAN, at the same structures, differed from 21 energies of solution by a mean of 0.04 eV (1.5%). A search twice as hard found a site over 0.1 eV lower for 16 of 81 charges, and ended that much higher for 3. Real films have rarer and deeper sites, and other defects, than a few small cells do, and their density may differ.", "film_alone": {"atoms_in_a_cell": {"O": 72, "Ti": 36}, "density_g_per_cm3": 3.83, "r²SCAN_permittivity_at_Γ_as_a_median_of_three_cells": {"static": 33.0, "optical": 5.44}, "gap_at_Γ_eV": {"r²SCAN": 3.01, "r²SCAN+rVV10": 3.01, "PBEsol": 2.63, "HSE06": 4.2, "DD-PBE0": 4.3}}, "definitions": "An energy of solution is that of moving one atom from its own crystal (fcc Ca, relaxed in each semilocal method on a dense mesh), or from the vacuum, to the lowest site found in a cell. Any electrons go to or from the middle of that method's gap. A real contact sets another Fermi level, and each eV higher adds the charge × 1 eV, so a negative energy needn't mean that the metal dissolves. A charge is the whole cell's, and needn't be the guest's oxidation state. Its images are corrected by Kumagai and Oba's scheme. Charges from 0 to +2 were tried. A learned potential relaxed over 100 starts in a cell, in its voids and its bonds, and at each charge r²SCAN relaxed the lowest few and some others. In cell 1 r²SCAN also started from low sites found there for Rh, Au and Ge. In cell 2 r²SCAN also started from low sites found there for Au, Ag and Sn. In cell 3 r²SCAN also started from low sites found there for Co, Sn, Pt and Sr. The guest replaces no atom, so a slow reaction with the film could end lower. A charge has values only if r²SCAN leaves no loose electron, hole or spin in the film in at least half of the cells, though the film's own bonds may take up or give a pair of electrons. A level under 0 or over the gap lies in a band. Two of the film's atoms count as bonded up to 0.33 Å over their covalent radii's sum, unless both are Si, Ge, B or P and they share two or more N, O or C neighbours. A bond is listed as broken or made only if their distance also changes by over 0.5 Å, and a metal's contacts with metals, Si or Ge aren't listed.", "stablest_charge_at_mid-gap": {"r²SCAN": "+2", "r²SCAN+rVV10": "+2", "PBEsol": "+2", "HSE06": "+2", "DD-PBE0": "+2"}, "its_mean_energy_of_solution_eV": {"from_its_crystal": {"r²SCAN": -7.18, "r²SCAN+rVV10": -7.39, "PBEsol": -6.83}, "from_the_free_atom": {"r²SCAN": -9.29, "r²SCAN+rVV10": -9.63, "PBEsol": -8.94, "HSE06": -8.98, "DD-PBE0": -8.79}}, "methods_agree_on": {"the_sign_from_its_crystal": true, "the_sign_from_the_free_atom": true}, "by_charge": {"+2": {"mean_from_its_crystal_eV": {"r²SCAN": -7.18, "r²SCAN+rVV10": -7.39, "PBEsol": -6.83}, "mean_from_the_free_atom_eV": {"r²SCAN": -9.29, "r²SCAN+rVV10": -9.63, "PBEsol": -8.94, "HSE06": -8.98, "DD-PBE0": -8.79}, "r²SCAN_lowest_sites": {"cell 1": {"from_its_crystal_eV": -6.96, "charge_correction_in_that_eV": 0.29, "film's_bonds_changed": {"broken": {"Ti–O": 3}, "made": {"Ti–O": 3}}, "neighbours_Å": "O 2.25, O 2.27, O 2.29, O 2.30, O 2.85, O 2.87", "guest's_Bader_charge_e": 1.66, "cell's_moment_μB": 0, "atoms_within_3.6_Å_of_the_guest_xyz": "O -0.69 -0.88 -1.95; O 0.44 -1.29 1.82; O -0.52 2.01 0.96; O 1.93 1.24 0.20; O -1.57 1.94 -1.39; O -2.79 0.43 0.50; O 2.69 -0.64 -1.55; O -2.01 -1.23 2.29; Ti 0.94 3.07 0.87; Ti -1.59 0.59 -2.89; Ti -2.33 2.41 0.34; O 0.70 0.86 3.20; O 0.03 1.53 -3.18; Ti -0.36 -0.78 3.42; O 0.74 3.32 -1.06"}, "cell 2": {"from_its_crystal_eV": -7.02, "charge_correction_in_that_eV": 0.29, "film's_bonds_changed": {"broken": {"Ti–O": 2}, "made": {"Ti–O": 2}}, "neighbours_Å": "O 2.21, O 2.31, O 2.34, O 2.36, O 2.43, O 2.50, O 2.92, O 2.95", "guest's_Bader_charge_e": 1.63, "cell's_moment_μB": 0, "atoms_within_3.6_Å_of_the_guest_xyz": "O -0.38 -0.80 -2.02; O 0.12 2.30 -0.09; O 0.48 0.74 2.17; O 1.28 -1.98 0.15; O -1.59 -0.94 1.57; O 1.99 0.24 -1.49; O 2.81 -0.01 0.81; O -1.58 1.44 -2.03; Ti 0.02 2.67 1.64; O -1.19 -2.92 -0.58; Ti 1.19 -0.64 -2.96; O -1.79 1.87 1.98; Ti 2.93 -1.37 -0.62; Ti -1.46 0.21 3.01; Ti 2.31 0.39 2.62; Ti -1.31 -2.36 -2.36; Ti -0.64 3.10 -1.69"}, "cell 3": {"from_its_crystal_eV": -7.57, "charge_correction_in_that_eV": 0.26, "film's_bonds_changed": {"broken": {"Ti–O": 11}, "made": {"Ti–O": 12}}, "neighbours_Å": "O 2.31, O 2.38, O 2.40, O 2.44, O 2.44, O 2.50, O 2.77", "guest's_Bader_charge_e": 1.66, "cell's_moment_μB": 0, "atoms_within_3.6_Å_of_the_guest_xyz": "O 1.62 0.03 1.65; O 1.32 1.73 -0.97; O -1.45 -0.56 1.83; O -1.67 1.70 0.52; O 1.64 -1.68 -0.66; O -0.72 -1.42 -1.93; O -1.19 1.09 -2.25; O 1.19 0.02 -2.92; O 0.32 -2.26 2.20; O -3.15 -0.49 -0.51; Ti 1.08 -1.82 -2.45; Ti 0.42 1.90 -2.62; Ti -2.09 1.11 2.28; Ti -2.39 -0.27 -2.38; O -1.37 -3.18 -0.31"}}}}, "charges_with_no_value": {"0": "In r²SCAN an electron lies in the film, away from the guest, in most or all of the cells.", "+1": "In r²SCAN an electron lies in the film, away from the guest, in most or all of the cells."}, "run_times": ["the guest's starting places, by geometry alone, 3 runs: 7 to 8 s each on 4 vCPUs (Intel Xeon).", "relaxations with a learned potential, and not DFT, 18 runs (109 atoms): 7 to 27 s each on one shared H100.", "relaxations at each charge, in r²SCAN at the searches' cutoff, in our DFT code, 3 runs (109 atoms): 568 to 693 s each on 8 vCPUs (AMD EPYC 9755).", "relaxations at each charge, in r²SCAN at the searches' cutoff, in our DFT code, 4 runs (109 atoms): 1 to 228 s each on 4 vCPUs (AMD EPYC 9755).", "single points in r²SCAN, then r²SCAN+rVV10, then PBEsol, with the search for lower states, in our DFT code, 6 runs (108 to 109 atoms): 77 to 229 s each on 8 vCPUs (AMD EPYC, AMD EPYC 9755, Intel Xeon).", "single points in HSE06, then DD-PBE0, with the search for lower states, in our DFT code, 3 runs (108 atoms): 14 to 15 s each on one H200.", "relaxations of the film with the guest taken out, in r²SCAN at the searches' cutoff, in our DFT code, 4 runs (108 atoms): 92 to 213 s each on 4 vCPUs (AMD EPYC 9755, Intel Xeon).", "single points in HSE06, then DD-PBE0, with the search for lower states, in our DFT code, 3 runs (109 atoms): 15 to 20 s each on one H100.", "single points in r²SCAN, with the search for lower states, in our DFT code, 3 runs (108 atoms): 76 to 199 s each on 8 vCPUs (AMD EPYC, AMD EPYC 9755).", "the free atom in r²SCAN, in our DFT code (1 atoms): 54 s on 8 vCPUs (AMD EPYC).", "the free atom in r²SCAN+rVV10, in our DFT code (1 atoms): 56 s on 8 vCPUs (AMD EPYC).", "the free atom in PBEsol, in our DFT code (1 atoms): 7 s on 8 vCPUs (AMD EPYC).", "the free atom in HSE06, in our DFT code (1 atoms): 33 s on 8 vCPUs (AMD EPYC).", "the free atom in DD-PBE0, in our DFT code (1 atoms): 62 s on 8 vCPUs (Intel Xeon).", "the guest's own crystal, relaxed in r²SCAN, in our DFT code (1 atoms): 35 s on 8 vCPUs (AMD EPYC).", "the guest's own crystal, relaxed in r²SCAN+rVV10, in our DFT code (1 atoms): 47 s on 8 vCPUs (AMD EPYC).", "the guest's own crystal, relaxed in PBEsol, in our DFT code (1 atoms): 14 s on 8 vCPUs (AMD EPYC)."]}